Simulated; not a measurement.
{"formula": "Ga4SnSe7", "space_group": "Pc", "property": "relaxed structure and ground state", "method": {"name": "MS2", "program": "VASP 6.6.1", "in_general": "The crystal is relaxed with density functional theory in VASP, a plane-wave PAW code, using MS2, a meta-GGA functional, with spin. DFT starts from a learned potential's guess (PET-MAD or PET-OMat) where that lies near the starting structure, and from the starting structure too where the guess goes far. A few collinear magnetic orders are tried wherever a moment survives, and the relaxation keeps the starting symmetry unless such an order lowers it. All this is at 0 K, for perfectly ordered crystals, without zero-point energy, spin–orbit coupling, a Hubbard U or long-range dispersion forces. VASP gives the energies, forces and stresses, and our own optimiser moves the atoms and the cell, with the stress corrected for the finite cutoff. In our tests, runs on one structure settled in states up to 0.17 eV per atom apart, and volumes were up to 8% too small."}, "structure": {"cell": {"a": 7.621, "b": 6.735, "c": 13.138, "beta": 106.61}, "sites": [["Ga", "2a", 0, 0.0603, 0], ["Ga", "2a", 0.2492, 0.4246, 0.5056], ["Ga", "2a", 0.3702, 0.2448, 0.2403], ["Ga", "2a", 0.5008, 0.0711, 0.0023], ["Sn", "2a", 0.843, 0.3601, 0.1926], ["Se", "2a", 0.0901, 0.0567, 0.1924], ["Se", "2a", 0.2114, 0.2438, 0.9238], ["Se", "2a", 0.3788, 0.4189, 0.6918], ["Se", "2a", 0.4836, 0.2665, 0.4358], ["Se", "2a", 0.606, 0.0495, 0.1947], ["Se", "2a", 0.7297, 0.265, 0.9559], ["Se", "2a", 0.956, 0.2726, 0.4332]], "relaxed_in": "MS2", "starting_structure": "a measured one from the Crystallography Open Database", "before_relaxation": {"space_group": "Pc", "cell": {"a": 7.577, "b": 6.666, "c": 13.023, "beta": 106.68}, "sites": [["Ga", "2a", 0, 0.0616, 0], ["Ga", "2a", 0.2491, 0.4235, 0.5075], ["Ga", "2a", 0.3723, 0.2482, 0.2421], ["Ga", "2a", 0.5039, 0.0732, 0.0023], ["Sn", "2a", 0.8464, 0.3718, 0.1912], ["Se", "2a", 0.09, 0.0601, 0.1941], ["Se", "2a", 0.2121, 0.2449, 0.9241], ["Se", "2a", 0.3688, 0.412, 0.6948], ["Se", "2a", 0.4854, 0.2689, 0.439], ["Se", "2a", 0.6092, 0.056, 0.1958], ["Se", "2a", 0.7288, 0.2666, 0.9505], ["Se", "2a", 0.9546, 0.2755, 0.4351]]}}, "values": {"volume_Å3_per_atom": 26.93, "density_g_per_cm3": 4.88, "formation_energy_eV_per_atom": -0.569, "band_gap_eV": 1.99, "least_direct_gap_eV": 2.11, "magnetic_order": "none"}, "measured": ["Measured at an unlisted temperature: a = 7.577 Å, b = 6.666 Å, c = 13.023 Å and β = 106.68° (Luo et al., Chemistry of Materials, 2014; COD 4001921). The relaxed volume is 2.6% larger. In the measured cell, the relaxed fractional coordinates put every atom within 0.11 Å of its measured place."], "notes_on_the_results": {"notes": ["Relaxed Ga₄SnSe₇: space group Pc, 24 atoms in the primitive cell, 26.93 Å³ per atom, 4.88 g/cm³", "Neighbours: Ga1, Ga2, Ga3 and Ga4 have 4 Se at 2.36 to 2.47 Å [GaSe₄ tetrahedron, angles 101 to 122°]. Sn has 4 Se at 2.77 to 3.09 Å [SnSe₄, all to one side, with angles of 81 to 157°]. Se1, Se5, Se6 and Se7 have 2 Ga at 2.39 to 2.44 Å (100 to 105° apart) and 1 Sn at 2.77 to 3.09 Å. Se2 and Se4 have 3 Ga at 2.43 to 2.47 Å. Se3 has 2 Ga at 2.36 Å (103° apart). The shortest Ga–Sn distance is 3.62 Å and Ga–Ga 3.70 Å.", "Formation energy: −0.569 eV per atom, from α-Ga (space group Cmce), white Sn (space group I4_1/amd; MS2 puts this form 43 meV per atom lower than grey Sn) and trigonal Se (space group P3_121).", "Magnetism: no moments survive from a start with parallel spins.", "Band gap (MS2): 1.99 eV, indirect, from the zone-boundary point k = (0.5, 0, 0) to Γ. The least direct gap is 2.11 eV, at Γ. Here k is in the reciprocal axes of the conventional cell."]}, "run_times": {"this_calculation": ["The learned potential PET-MAD, first guess at the structure, which DFT may not use (24 atoms): 11 s on 4 vCPUs (AMD EPYC).", "VASP, MS2 single point, 2 runs (24 atoms): 9.3 min (12 k-points, spin-polarised, light settings) and 11 min (36 k-points) on 16 vCPUs.", "The learned potential PET-OMat, finite-difference Hessian to precondition DFT's relaxation (24 atoms): 10 s on 4 vCPUs (AMD EPYC).", "VASP, MS2 relaxation (24 atoms, 12 k-points, 6 steps): 30 min on 16 vCPUs (AMD EPYC).", "VASP, MS2 single point with band energies (24 atoms, 18 k-points, bands at 90 k-points): 46 min on 16 vCPUs (AMD EPYC).", "Together these used 26 vCPU-hours."]}}